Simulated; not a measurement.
{"defect": "interstitial H", "place": "2.6 Å into the amorphous La₂O₃ from interface 2, amorphous La₂O₃ over amorphous HfO₂", "stack": "amorphous La₂O₃ on amorphous HfO₂", "series": ["interstitial H in a stack of amorphous La₂O₃ on amorphous HfO₂, by its depth at interface 2, amorphous La₂O₃ over amorphous HfO₂"], "model": "The clean cell has 210 atoms and is 11.0 × 11.0 Å in the plane. It repeats 13 Å of amorphous La₂O₃ and 12 Å of amorphous HfO₂, with no vacuum. The periodic stack has 13 Å of amorphous La₂O₃ and 12 Å of amorphous HfO₂, with two abrupt interfaces and no hydrogen. Both glasses were melted and quenched together, with walls to keep their cations from mixing, on the learned potential NEP89, and then annealed on the learned potential PET-MAD, while a restraint kept the layers from polarising along the normal. This one was chosen from 8 that r²SCAN relaxed, by their energies, gaps, built-in fields and odd coordinations. r²SCAN aged it by keeping whichever of 280 local disturbances lowered it, and relaxed its atoms and its period at a fixed area. It is one model of many possible local structures.", "method": "Plane-wave PAW DFT in our DFT code, with waves that fade out about a cutoff of 510 eV and end at 561, the one k-point (¼, ¼, ¼) and 0.01 eV of Gaussian smearing. The meta-GGA r²SCAN and the screened hybrid HSE06 each relaxed all the atoms, at a fixed lattice. The learned potential PET-MAD, which knows no charge, relaxed 72 starts near this site and proposed 20 forms. Rough neutral single points, and then the relaxed states' orbitals, suggested which charges could be stable with the Fermi level between about -0.2 and 5.0 eV on HSE06's scale below. No charge past ±4 was tried, nor past ±2 in a cell that differs from the clean one only by an O atom or an added H. r²SCAN relaxed the likeliest forms, and some that were built by rule, with the charge +2, +1, 0 or −1. In each charge that it held, it also relaxed any new form among the lowest two that another learned potential found from those forms and 32 or more distortions. That search had two rounds, whose starts and forms are counted together, repeats included. The second had more and other distortions, and handed up to twice as many forms to r²SCAN. HSE06 relaxed the lowest of them and further starts, with the charge +1, 0 or −1. Each charge's lowest state was then solved again, in every functional, with a free spin and a search for lower electronic states. A charge counts only if it stays at the defect. Its periodic images are removed by this study's own solution of Komsa and Pasquarello's model, with a Gaussian charge and a fitted dipole between layers of calculated permittivity, lined up at the far atoms. As a check, HSE06 relaxed each state again in a cell of twice the area, without that search. A layer's band edges are calculated apart, in the same functional on a k-mesh, and lined up by the potential at its inner atoms. They are the bulk material's, and lack a thin layer's confinement, though a monolayer's are those of the lone sheet. A crystal's have r²SCAN's shift from spin–orbit coupling, which nothing else has, and a glass's lie in the tails of its bands. No energy has vibrations or temperature.", "known_errors": "Against 10 measured levels of dangling bonds at Si and SiC under SiO₂, HSE06 was 0.58 eV off on average (28% of the gap). That failed our check, as it did no better between like cases than predicting no change. On Si its +1/0 levels were on average 0.31 eV too low (28%), and its 0/−1 levels 0.13 eV too high (12%). On SiC those of a C adatom over a second-layer C, which may not be the measured centre, were 2.01 eV too high (62%). Against 46 measured levels of main-group defects in bulk crystals, placed in the middle of such stacks' channels, HSE06 gave a value for 43, and was 0.13 eV off on average (7% of the gap). That missed our marks, but beat predicting no change between like cases. Against 24 measured levels of transition metals placed likewise, HSE06 was 0.18 eV off on average (13% of the gap). That passed our check. Against 9 measured levels in insulators, which are less surely assigned, HSE06 gave a value for 7, and was 0.54 eV off on average (8% of the insulator's calculated gap), mostly too low. That missed our marks, but beat predicting no change between like cases. Against 36 measured valence offsets at insulators, HSE06 was 0.73 eV off on average (36% of their size), mostly too low. That missed our marks, but beat predicting no change between like cases. HSE06's isotropic hyperfine couplings were a median of 22% from 9 measured ones. That missed our marks, but beat predicting no change between like cases. A 4×4 k-mesh moved r²SCAN's formation energies of seven defects by up to 0.03 eV (about 1%) in a stack on Si that is 12 Å wide, and a Si vacancy's by 0.18 eV (about 5%) in one of 11 Å. The search for forms had one round unless the method says two, and it can miss a lower one, above all in a glass. After one round, a harder search put some charge over 0.1 eV lower in r²SCAN in 18 of 70 random defects, by 0.55 eV on average (19% of those formation energies) and up to 1.3. After two, a third round did so in 8 of 50 others, by 0.47 eV on average (23% of those formation energies) and up to 1.0. A state with fewer than two unpaired electrons had our DFT code's light search for lower electronic states, and its standard one lowered none of 180 such states. In 139 defects, VASP's r²SCAN levels on the same structures differed by 0.02 eV on average (0.8% of the first layer's HSE06 gap).", "notes": ["In HSE06's charge 0 the H is no atom or hydride, but still a proton on an anion, and each electron beyond charge +1 lies on the stack's own atoms beside it.", "At a level outside the gap of amorphous La₂O₃, one of the two charges would in time give its carrier to those bands. It stays at the defect here, since this thin cell's gap is wider or its own atoms hold it.", "In the cell of twice the area, the stack rearranged far from the defect in charge 0, so that gives no check."], "conventions": "Edges, levels and orbitals count from each functional's own valence edge of amorphous La₂O₃, where that layer comes nearest to the defect. A formation energy has the Fermi level there, and exchanges atoms with H₂ molecules. Atoms keep their numbers in the clean stack. The near atoms' places count from the defect's centre, with z across the layers. Each is at its periodic image nearest that, so a bond may cross the cell's edge. An IAO charge is an atom's charge in our DFT code's intrinsic atomic orbitals. A distortion includes any shift of whole layers against each other, which so small a cell can exaggerate.", "band_edges_eV": {"HSE06": {"amorphous La₂O₃": {"valence": 0.0, "conduction": 4.72}, "amorphous HfO₂": {"valence": -0.73, "conduction": 4.83}}, "HISS": {"amorphous La₂O₃": {"valence": 0.0, "conduction": 5.35}, "amorphous HfO₂": {"valence": -0.88, "conduction": 5.48}}, "TASK": {"amorphous La₂O₃": {"valence": 0.0, "conduction": 4.85}, "amorphous HfO₂": {"valence": -0.73, "conduction": 4.59}}, "r²SCAN": {"amorphous La₂O₃": {"valence": 0.0, "conduction": 3.73}, "amorphous HfO₂": {"valence": -0.63, "conduction": 3.82}}}, "lowest held charges as the Fermi level rises through the gap of amorphous La₂O₃": {"HSE06": ["+1", "−1"], "HISS": ["+1", "−1"], "TASK": ["+1", "−1"], "r²SCAN": ["+1", "−1"]}, "charge_transition_levels": [{"charges": "+1/0", "eV": {"HSE06": 4.96, "TASK": 4.79, "r²SCAN": 4.19}, "against amorphous La₂O₃": {"over the conduction edge": ["HSE06", "HISS", "r²SCAN"], "in the gap": ["TASK"]}, "in_HSE06": {"both_charges_can_be_the_lowest": false, "from the edges of amorphous La₂O₃, eV": {"over_valence": 4.96, "under_conduction": -0.23}, "from the edges of amorphous HfO₂, eV": {"over_valence": 5.68, "under_conduction": -0.13}, "at the fixed atoms of charge 0": {"vertical_level_eV": 3.22, "relaxation_energy_eV": 1.73}}}, {"charges": "+1/−1", "eV": {"HSE06": 3.22, "HISS": 3.7, "TASK": 2.71, "r²SCAN": 2.46}, "against amorphous La₂O₃": {"in the gap": ["HSE06", "HISS", "TASK", "r²SCAN"]}, "in_HSE06": {"both_charges_can_be_the_lowest": true, "mass_weighted_distortion_angstrom_root_u": 12.7, "note": "The two charges differ in their bonds, so the distortion and any relaxation energy include that rebonding, which may have a barrier.", "from the edges of amorphous La₂O₃, eV": {"over_valence": 3.22, "under_conduction": 1.51}, "from the edges of amorphous HfO₂, eV": {"over_valence": 3.94, "under_conduction": 1.61}, "eV in a cell of twice the area": 3.2}}, {"charges": "0/−1", "eV": {"HSE06": 1.48, "TASK": 0.62, "r²SCAN": 0.73}, "against amorphous La₂O₃": {"in the gap": ["HSE06", "HISS", "TASK", "r²SCAN"]}, "in_HSE06": {"both_charges_can_be_the_lowest": false, "note": "The two charges differ in their bonds, so the distortion and any relaxation energy include that rebonding, which may have a barrier.", "from the edges of amorphous La₂O₃, eV": {"over_valence": 1.48, "under_conduction": 3.24}, "from the edges of amorphous HfO₂, eV": {"over_valence": 2.21, "under_conduction": 3.35}, "at the fixed atoms of charge −1": {"vertical_level_eV": -0.17, "relaxation_energy_eV": 1.65}}}], "charge_states": [{"charge": "+1", "in_HSE06": {"net_spin_moment_mu_B": 0, "atoms": [{"atom": "H211", "bonds_angstrom": {"O70": 0.973, "La24": 2.709}, "bond_angles_degrees": [90.0], "iao_charge": 0.36}], "new_bonds_angstrom": {"La24–H211": 2.71, "O70–H211": 0.97}, "largest_move_of_a_host_atom_angstrom": {"within 5 Å": 0.52, "beyond": 0.09}, "included_correction_for_periodic_images_eV": 0.04, "near_atoms_angstrom": {"O70": [-0.14, -0.11, 0.38], "H211": [0.01, -0.99, -0.03], "La33": [2.41, 0.76, 0.3], "La7": [-2.0, 1.19, 1.35], "La24": [-1.99, -0.49, -1.79], "O54": [-0.6, -2.47, -1.14], "O155": [2.22, -0.22, -1.75], "O138": [2.51, -1.0, 1.83], "La8": [0.39, -1.05, 3.14], "O161": [-1.26, 2.1, -2.27], "La19": [0.94, 1.35, -2.92], "O202": [-0.46, -0.33, -3.52], "O168": [-3.52, 0.55, -0.36], "O78": [1.8, 2.95, -1.12], "O73": [0.23, -3.15, 1.83], "O68": [-1.05, 0.77, 3.43], "O197": [-1.33, 3.36, 0.9]}}, "change of HSE06's formation energy in a cell of twice the area, eV": -0.01, "higher_forms_without_the_electronic_search": {"r²SCAN": [{"eV_higher": 0.29, "net_spin_moment_mu_B": 0, "new_bonds_angstrom": {"La19–H211": 2.78, "La23–O52": 2.6, "La24–O70": 2.66, "O70–H211": 0.97}, "broken_bonds_angstrom": {"La8–O70": 3.82, "La18–O66": 3.25}}, {"eV_higher": 0.63, "net_spin_moment_mu_B": 0, "new_bonds_angstrom": {"La7–H211": 2.47, "La24–O70": 2.59, "O197–H211": 0.99}, "broken_bonds_angstrom": {"La8–O70": 3.4}}, {"eV_higher": 0.79, "net_spin_moment_mu_B": 0, "new_bonds_angstrom": {"La5–H211": 2.69, "La19–H211": 2.52, "La24–O70": 2.63, "O161–H211": 0.98}}]}}, {"charge": "0", "in_HSE06": {"net_spin_moment_mu_B": 1, "atoms": [{"atom": "H211", "bonds_angstrom": {"O70": 1.005, "La24": 2.754}, "bond_angles_degrees": [135.9], "iao_charge": 0.26}], "new_bonds_angstrom": {"La24–H211": 2.75, "O70–H211": 1.01}, "largest_move_of_a_host_atom_angstrom": {"within 5 Å": 0.32, "beyond": 0.1}, "hirshfeld_spins": {"La24": 0.23, "La19": 0.19, "H211": 0.12, "O70": 0.11}, "hyperfine_couplings_MHz": [{"atom": "La24", "isotope": "La-139", "isotropic": 349.9, "principal_values": [319.9, 325.2, 404.6]}, {"atom": "La19", "isotope": "La-139", "isotropic": 239.1, "principal_values": [218.6, 222.6, 276.1]}, {"atom": "O70", "isotope": "O-17", "isotropic": -102.7, "principal_values": [-137.2, -86.0, -85.1]}, {"atom": "La7", "isotope": "La-139", "isotropic": 97.4, "principal_values": [89.3, 90.8, 112.1]}], "localised_orbitals": [{"eV": 3.63, "spin": "up", "filling": 1.0, "share_on_the_near_atoms": 0.91, "largest_shares": {"H211": 0.37, "La24": 0.12, "La19": 0.1, "O70": 0.09}}], "included_correction_for_periodic_images_eV": 0.0, "near_atoms_angstrom": {"H211": [0.0, 0.0, 0.0], "O70": [0.12, -0.11, 0.99], "La33": [2.45, 0.74, 0.35], "La7": [-1.95, 1.18, 1.39], "La24": [-2.02, -0.49, -1.81], "O54": [-0.69, -2.52, -1.19], "O155": [2.33, -0.2, -1.72], "La19": [0.92, 1.35, -2.82], "La8": [0.44, -1.05, 3.18], "O138": [2.71, -1.05, 1.87], "O161": [-1.27, 2.22, -2.33], "O168": [0.58, -0.34], "O202": [-0.47, -0.3, -3.55], "O78": [3.0, -1.09], "O73": [0.26, -3.23, 1.85], "O68": [-1.04, 0.76, 3.53], "O197": [-1.36, 3.4, 0.91]}}, "higher_forms_without_the_electronic_search": {"r²SCAN": [{"eV_higher": 0.28, "net_spin_moment_mu_B": 1, "new_bonds_angstrom": {"La5–H211": 2.75, "La9–H211": 2.44, "La34–H211": 2.64}}]}}, {"charge": "−1", "formation_energy_eV": {"HSE06": 3.06, "HISS": 3.45, "r²SCAN": 2.32}, "in_HSE06": {"net_spin_moment_mu_B": 0, "atoms": [{"atom": "H211", "bonds_angstrom": {"La9": 2.445, "La5": 2.642, "La14": 2.664, "La7": 2.716, "La34": 2.784}, "iao_charge": -0.27}, {"atom": "La14", "bonds_angstrom": {"O181": 2.299, "O76": 2.347, "O79": 2.378, "O57": 2.382, "O197": 2.486, "H211": 2.664}, "iao_charge": 1.03, "iao_charge_in_the_clean_stack": 1.14}, {"atom": "O47", "bonds_angstrom": {"La2": 2.334, "La21": 2.348, "La4": 2.658, "La26": 2.69}, "bond_angles_degrees": [92.3, 93.7, 94.1, 97.6, 120.3, 144.6], "iao_charge": -0.76, "iao_charge_in_the_clean_stack": -0.78}], "new_bonds_angstrom": {"La5–H211": 2.64, "La7–H211": 2.72, "La9–H211": 2.45, "La14–H211": 2.66, "La24–O70": 2.97, "La26–O47": 2.69, "La27–O207": 2.52, "La34–H211": 2.78}, "broken_bonds_angstrom": {"La14–O47": 4.07}, "largest_move_of_a_host_atom_angstrom": {"within 5 Å": 0.77, "beyond": 0.87}, "localised_orbitals": [{"eV": 0.17, "spin": "both", "filling": 1.0, "share_on_the_near_atoms": 0.81, "largest_shares": {"H211": 0.39, "O207": 0.09, "O79": 0.07, "O57": 0.06}}], "included_correction_for_periodic_images_eV": 0.01, "near_atoms_angstrom": {"O70": [-0.16, 0.17, 0.65], "La33": [2.2, 0.76, 0.32], "La24": [-0.53, -1.68], "La7": [-2.0, 1.34, 1.34], "O155": [2.24, -0.27, -1.74], "O54": [-0.6, -2.58, -1.19], "La8": [0.31, -0.97, 3.04], "O138": [2.52, -1.02, 1.81], "O161": [-1.21, 2.12, -2.27], "La19": [0.99, 1.33, -2.93], "O78": [1.73, 2.84, -1.13], "O168": [0.44, -0.36], "O202": [-0.42, -0.34, -3.51], "O73": [0.18, -3.16], "O68": [-1.06, 0.85], "O197": [-1.23, 3.53, 0.94], "La5": [-1.92, 4.29, -1.17], "H211": [-3.79, 3.07, 0.25], "O79": [-3.75, 2.35, 2.92], "La9": [-5.07, 1.96, -1.5], "La2": [-2.93, 1.08, 4.78], "O181": [-2.23, -4.45, 3.13], "La14": [-3.02, 4.54, 2.34], "La34": [4.95, 2.72, 1.83], "O57": [-3.17, -5.24, 0.3], "O47": [-3.03, 3.0, 6.11], "O76": [-5.33, 4.94, 2.21], "La4": [5.38, 3.33, 5.61], "La21": [-1.77, 4.74, 7.05], "La26": [-3.44, 1.78, 8.47]}}, "change of HSE06's formation energy in a cell of twice the area, eV": -0.05, "higher_forms_without_the_electronic_search": {"r²SCAN": [{"eV_higher": 0.26, "net_spin_moment_mu_B": 0, "new_bonds_angstrom": {"La1–O70": 2.37, "La6–O66": 2.8, "La7–H211": 2.57, "La11–O69": 2.57, "La14–O59": 2.63, "La15–O71": 2.82, "La18–O76": 3.1, "La19–H211": 2.7, "La21–O181": 2.75, "La23–O52": 2.49, "La23–O204": 3.01, "La24–H211": 2.66, "La25–O44": 2.5, "La26–O47": 2.74, "La31–O73": 2.69, "La33–H211": 2.57}, "broken_bonds_angstrom": {"La1–O181": 4.13, "La4–O69": 3.81, "La6–O46": 3.26, "La7–O66": 4.78, "La8–O73": 3.32, "La9–O52": 3.64, "La14–O47": 3.85, "La18–O44": 3.16, "La23–O74": 3.36, "La33–O70": 4.59}}, {"eV_higher": 0.43, "net_spin_moment_mu_B": 0, "new_bonds_angstrom": {"La1–O70": 2.59, "La5–O207": 3.11, "La7–H211": 2.45, "La24–O70": 2.6, "La25–O44": 2.82, "La26–O47": 2.58, "La27–O41": 2.51, "La27–O50": 2.76, "La31–H211": 2.58, "La33–H211": 2.4}, "broken_bonds_angstrom": {"La7–O66": 3.5, "La13–O41": 3.92, "La14–O47": 4.21, "La33–O70": 3.59}}]}}], "charges_tried_and_not_held": {"r²SCAN": {"+2": "the charge or a change of bonds went elsewhere in the stack"}}, "agreement_of_the_functionals": {"formation_energies_of_one_sign": "3 of 3"}, "run_times": ["r²SCAN relaxation in our DFT code (210 atoms): 86 s on 16 vCPUs (AMD EPYC).", "search of the defect's forms with the learned potential PET-MAD, 2 runs (211 atoms): 302 to 365 s each on 16 vCPUs (AMD EPYC).", "r²SCAN single point with a search for lower states in our DFT code (210 atoms): 409 s on 16 vCPUs (AMD EPYC).", "r²SCAN rough single points on the proposed forms in our DFT code, 4 runs (211 atoms): 137 to 329 s each on 16 vCPUs (AMD EPYC 9755, Intel Xeon 6975P-C).", "r²SCAN relaxation in our DFT code, 26 runs (210 to 211 atoms): 14 to 50 s each on one H100.", "relaxations with a learned potential, and not DFT, 6 runs (211 atoms): 7 to 22 s each on one shared H100.", "r²SCAN single point with a search for lower states in our DFT code, 3 runs (211 atoms): 16 to 17 s each on one H100.", "HSE06 relaxation in our DFT code, 2 runs (210 to 420 atoms): 26 to 34 s each on one H200.", "HSE06 single point with a search for lower states in our DFT code (210 atoms): 53 s on one H200.", "HSE06 relaxation in our DFT code, 6 runs (211 to 421 atoms): 21 to 244 s each on one H100.", "HSE06 single point with a search for lower states in our DFT code, 5 runs (211 atoms): 54 to 69 s each on one H100.", "HISS single point with a search for lower states in our DFT code, 3 runs (211 atoms): 67 to 73 s each on one H100.", "HISS single point with a search for lower states in our DFT code (210 atoms): 81 s on one H200.", "TASK single point with a search for lower states in our DFT code, 3 runs (211 atoms): 17 to 18 s each on one H100.", "TASK single point with a search for lower states in our DFT code (210 atoms): 364 s on 16 vCPUs (AMD EPYC)."]}